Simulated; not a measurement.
{"formula": "Cr2O5", "space_group": "P2_12_12_1", "property": "Bader charges", "method": {"name": "r²SCAN+U (U = 1 eV on Cr), with Bader's analysis of the density", "program": "our DFT code", "known_error": "In our tests on over 100 crystals, our DFT code's and VASP's mean charges of an element differed by 0.01 e in the median, and by about 0.3 e at most, in perchlorates, where our DFT code's match a calculation with all the electrons."}, "notes": ["Sites are numbered by element in the order of the structure's list, and are given only where an element's atoms differ by 0.05 e or more.", "A Bader charge is not an oxidation state: in a salt it's usually smaller, and in an alloy it also counts how the atoms share the space.", "Our own script averages the atoms' charges, and gives any maximum of the density on a bond between two like atoms of a non-metal or metalloid to those atoms.", "The remaining notes are on the crystal's structure and ground state.", "r²SCAN+U can choose the wrong magnetic order, or give one to a crystal that really has none."], "caution": "The crystal's structure or ground state is in some doubt; see the notes after the results.", "structure": {"cell": {"a": 4.854, "b": 8.609, "c": 9.212}, "sites": [["Cr", "4a", 0.1023, 0.03, 0.2798], ["Cr", "4a", 0.1166, 0.6573, 0.911], ["O", "4a", 0.038, 0.0089, 0.455], ["O", "4a", 0.0786, 0.3144, 0.5194], ["O", "4a", 0.1809, 0.1037, 0.7268], ["O", "4a", 0.1844, 0.5166, 0.3135], ["O", "4a", 0.2298, 0.2051, 0.259]], "relaxed_in": "r²SCAN+U (U = 1 eV on Cr)", "starting_structure": "a calculated one from the Materials Project"}, "values": {"mean_charges_e": {"Cr": 2.17, "O": -0.87}, "charges_of_unlike_sites_e": {"Cr1": 2.23, "Cr2": 2.1}, "mean_basin_volumes_Å3": {"Cr": 7.0, "O": 14.8}}, "ground_state": {"method": "r²SCAN+U", "program": "our DFT code", "energy_above_hull_meV_per_atom": 60, "magnetic_order": "ferromagnetic", "kind_of_order_is_decided_in_this_method": false}, "notes_on_the_results": {"notes": ["The basins leave out 9% of the cell, where the density is under 0.001 electrons per bohr³.", "The remaining notes are on the crystal's structure and ground state.", "The magnetic order is undecided, since the lowest states are too close to rank with confidence.", "In our tests on oxides of tetravalent or pentavalent Cr, so narrow a gap in r²SCAN with a U was typically a quarter of HSE06's. So it may be several times too narrow, though the only one that we could set against measurement was too wide."]}, "run_times": {"this_property": ["Our DFT code, r²SCAN+U single point with Bader charges (28 atoms, 108 k-points, spin-polarised): 72 s on 16 vCPUs (AMD EPYC)."]}}